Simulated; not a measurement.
{"formula": "C6H6BrNO2", "space_group": "P2_1/c", "property": "band gap", "method": {"name": "HSE06, without phonons or spin–orbit coupling, but for the values that name the coupling", "program": "dft", "known_error": ""}, "notes": ["Coordinates of k are in the reciprocal axes of the conventional cell."], "structure": {"cell": {"a": 6.978, "b": 7.263, "c": 14.785, "beta": 115.06}, "sites": [["C", "4e", 0.2129, 0.098, 0.0749], ["C", "4e", 0.2234, 0.0887, 0.5085], ["C", "4e", 0.2325, 0.5234, 0.9353], ["C", "4e", 0.2365, 0.2211, 0.9991], ["C", "4e", 0.2622, 0.1488, 0.9179], ["C", "4e", 0.2711, 0.233, 0.3467], ["H", "4e", 0.2081, 0.0303, 0.5726], ["H", "4e", 0.2196, 0.6719, 0.9351], ["H", "4e", 0.2618, 0.5389, 0.8043], ["H", "4e", 0.2699, 0.6467, 0.6275], ["H", "4e", 0.272, 0.0024, 0.9076], ["H", "4e", 0.2891, 0.2216, 0.7811], ["O", "4e", 0.1377, 0.1513, 0.1307], ["O", "4e", 0.274, 0.5727, 0.5705], ["N", "4e", 0.2559, 0.0516, 0.3576], ["Br", "4e", 0.2966, 0.681, 0.2451]], "relaxed_in": "r²SCAN+rVV10", "starting_structure": "a measured one from the Crystallography Open Database"}, "values": {"band_gap_eV": 3.33, "gap_type": "direct", "valence_top_at": "Γ", "conduction_bottom_at": "Γ", "least_direct_gap_eV": 3.33, "band_gap_with_spin_orbit_eV": 3.24}, "ground_state": {"method": "r²SCAN+rVV10", "program": "dft", "energy_above_hull_meV_per_atom": 195, "band_gap_eV": 2.5, "magnetic_order": "none"}, "notes_on_the_results": {"notes": ["The valence bands are as high at a point near k = (0, 0.2, 0), to within 0.01 eV.", "The gap with spin–orbit coupling is HSE06's, less the 0.09 eV that the coupling takes from the gap in r²SCAN on this structure.", "The remaining notes are on the crystal's structure and ground state.", "Its volume ends 6% smaller than in the measured structure from which it began. The calculation leaves out thermal and zero-point expansion."]}, "run_times": {"this_property": ["HSE06 single point with band energies (64 atoms, 18 k-points, bands at 9 k-points): 57 s on 32 vCPUs (Intel Xeon).", "r²SCAN single point, 2 runs (64 atoms): 12 s (18 k-points) and 12 s (75 k-points) on 16 vCPUs.", "r²SCAN single point with band energies, 2 runs (64 atoms, 18 k-points): 12 s (bands at 15 k-points) and 31 s (bands at 66 k-points) on 16 vCPUs (Intel Xeon).", "r²SCAN+SOC single point with band energies (64 atoms, 18 k-points, with a search for the band edges over many further k-points): 25 s on 16 vCPUs (Intel Xeon).", "Together these used 55 vCPU-minutes.", "Of these, the runs added for a study of the band edges with spin–orbit coupling (methods run: r²SCAN, r²SCAN+SOC) used 25 vCPU-minutes.", "A calculation may also rest on runs that weren't added for it."]}}